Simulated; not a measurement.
{"material": "amorphous In₄₁Sn₃₀Mg₁₇Ge₁₂ oxide", "family": "amorphous oxide semiconductors", "design": {"base": "In", "second": "Mg", "second_percent": 17, "third": "Sn", "third_percent": 30, "fourth": "Ge", "fourth_percent": 12}, "nominal_atomic_percent": {"Ge": 4.57, "In": 15.62, "Mg": 6.48, "O": 61.9, "Sn": 11.43}, "method": "One cell of this glass, which learned potentials quenched from the melt and DFT then relaxed. One cell's values scatter about the glass's. Springs kept the hot anions from pairing. So fast a quench leaves more disorder than a real glass has, and the composition may really crystallise or unmix. VASP then calculated the cells in r²SCAN+rVV10 at one k-point, without spin. A cell counts as relaxed if no force is over 0.15 eV/Å. A learned potential proposes how the ions follow a strain or a field, and directions in which it slides are pinned. That can leave one cell's modulus a fifth too high. The moduli are Voigt's averages, an upper bound. Neighbours are counted within 1.32 times the cation's usual distance to its three nearest anions, and their means are over the cations. The mean bond length averages each kind of bond's median. The formation energy is from the elements' crystals and molecules, whose runs had their own cutoff and k-meshes, with no correction. The electrons' responses are plain r²SCAN's. ε∞ is from our DFT code, by perturbation theory on a 3×3×3 mesh, with the cells as VASP had relaxed them. The ions' part of κ is VASP's, with Born charges from a finite field at one k-point. The spectrum is VASP's, of independent electrons on a 3×3×3 mesh, with the empty bands raised by HSE06's shift. Tauc's line is fitted where α is 30,000 to 200,000 per cm, and no gap is given where it ends well below the cells' lowest transitions. The index is at 633 nm, from our DFT code's ε∞, with that spectrum's dispersion.", "check_against_measurements": {"summary": "Against measurements on dense films and bulk glasses of oxides and oxynitrides, this method's mean error, and its root-mean-square error in a change, were: density 1% low and 5% (45 cases); Young's modulus 18% low and 21% (29 cases); index 1% high and 3% (34 cases); dielectric constant κ 3% low and 37% (76 cases); Tauc gap 13% low and 23% (31 cases, and 1 with no value). Over amorphous materials of all sorts, they were 1% high and 2% for 50 bond lengths, and 1% high and 13% for 53 coordination numbers. No formation energy or thermal conductivity was compared. Those cases had ε∞ from VASP's finite field at one k-point, so the index and κ with our DFT code's ε∞ haven't been compared with measurements.", "properties": {"density": {"bar": "met", "least_change_taken_as_resolved": "12%"}, "Young's modulus": {"bar": "missed, with an error in a change of 21% (23% among films), against a bar of 11% and 64% for predicting no change", "least_change_taken_as_resolved": "26%"}, "refractive index": {"bar": "missed, with an error in a change of 4.1% among films, against a bar of 3.5% and 19% for predicting no change", "least_change_taken_as_resolved": "7%"}, "dielectric constant κ": {"bar": "missed, with an error in a change of 37% (45% among films), against a bar of 15% and 90% for predicting no change", "least_change_taken_as_resolved": "57%"}, "mean bond length": {"bar": "missed, with an error in a change of 2.7% among films, against a bar of 2% and 22% for predicting no change", "least_change_taken_as_resolved": "4%"}, "mean coordination number": {"bar": "missed, with an error in a change of 13% (15% among films), against a bar of 10% and 69% for predicting no change", "least_change_taken_as_resolved": "17%"}}}, "atoms_in_the_cell": {"Ge": 4, "In": 16, "Mg": 7, "O": 63, "Sn": 12}, "density_g_per_cm3": 6.137, "youngs_modulus_gpa": 104.491, "mean_coordination": 5.564, "mean_bond_length_angstrom": 2.074, "formation_energy_ev_per_atom": -1.946, "static_dielectric_constant": 16.945, "refractive_index": 2.064, "bulk_modulus_gpa": 94.832, "shear_modulus_gpa": 39.689, "electronic_dielectric_constant": 4.073, "hse06_gap_between_levels_at_gamma_ev": 2.69, "failures": [], "structure_from_the_learned_potential": {"cubic_cell_side_angstrom": 10.883, "positions_angstrom": {"Ge": [[7.027, 5.452, 2.122], [5.078, 1.587, 9.16], [3.255, 4.25, 3.644], [3.447, 8.846, 1.238]], "In": [[7.179, 3.809, 9.666], [6.118, 10.175, 6.695], [1.181, 10.172, 4.824], [6.14, 2.732, 3.777], [4.364, 3.756, 0.923], [0.512, 9.213, 10.114], [1.718, 6.211, 10.731], [6.786, 8.571, 1.026], [10.482, 8.276, 2.09], [3.653, 9.253, 9.159], [3.071, 1.184, 2.008], [9.038, 0.608, 4.684], [9.117, 9.278, 7.177], [10.182, 4.704, 1.754], [1.77, 3.466, 7.478], [4.831, 6.887, 3.941]], "Mg": [[5.296, 6.331, 10.577], [4.849, 10.02, 3.813], [7.835, 4.82, 4.98], [7.869, 2.306, 7.049], [2.08, 1.295, 10.048], [10.37, 3.626, 9.276], [0.736, 0.412, 7.661]], "O": [[3.709, 2.353, 7.412], [5.173, 0.515, 5.321], [4.567, 8.293, 10.826], [5.274, 5.807, 5.945], [6.506, 1.662, 10.348], [7.709, 0.36, 7.672], [4.475, 7.861, 7.788], [5.817, 8.554, 4.831], [5.86, 6.784, 1.76], [3.072, 5.968, 3.139], [0.883, 6.834, 6.241], [8.443, 8.641, 2.539], [7.125, 6.348, 3.892], [1.316, 2.17, 5.806], [3.352, 10.516, 0.686], [1.322, 1.552, 0.884], [3.586, 5.398, 10.843], [6.051, 2.722, 8.16], [0.875, 8.529, 3.727], [3.103, 7.444, 5.275], [10.727, 0.389, 3.542], [5.048, 4.482, 3.063], [10.631, 10.076, 1.006], [9.301, 7.771, 5.577], [5.195, 1.913, 1.979], [10.516, 2.962, 2.821], [3.834, 2.232, 10.219], [7.576, 10.252, 0.016], [3.836, 8.593, 2.882], [5.757, 5.269, 8.653], [9.256, 2.412, 5.627], [7.7, 4.058, 2.988], [0.376, 4.635, 10.844], [7.045, 7.368, 10.159], [10.881, 4.55, 7.591], [2.944, 0.321, 3.873], [9.831, 5.043, 4.968], [8.558, 5.946, 1.25], [2.77, 3.257, 2.278], [2.02, 7.55, 8.968], [1.66, 4.556, 4.605], [3.169, 4.971, 7.44], [0.244, 6.303, 2.644], [6.29, 4.556, 0.527], [1.913, 10.406, 9.177], [7.11, 8.548, 7.512], [9.702, 7.474, 8.318], [5.937, 10.102, 2.157], [10.481, 7.505, 0.048], [10.005, 10.369, 8.927], [1.897, 8.125, 0.786], [0.876, 2.136, 8.771], [8.879, 1.566, 0.636], [7.61, 1.27, 3.226], [6.626, 3.328, 5.744], [2.364, 10.627, 6.493], [8.759, 2.479, 8.86], [7.915, 5.673, 6.833], [4.925, 10.845, 8.509], [7.862, 10.002, 5.33], [3.992, 3.151, 4.936], [8.865, 4.906, 9.518], [10.481, 10.542, 6.194]], "Sn": [[6.29, 6.773, 7.43], [10.511, 1.096, 1.707], [2.742, 6.919, 7.162], [4.968, 4.005, 6.858], [1.46, 6.672, 4.238], [7.775, 8.208, 4.367], [6.896, 0.8, 1.394], [9.911, 6.125, 6.746], [8.441, 0.627, 9.586], [10.85, 3.341, 4.802], [3.327, 1.295, 5.679], [8.894, 6.737, 10.073]]}}, "structure_relaxed_by_dft": {"cubic_cell_side_angstrom": 10.858, "positions_angstrom": {"Ge": [[6.948, 5.45, 2.118], [5.015, 1.616, 9.052], [3.288, 4.251, 3.661], [3.429, 8.835, 1.243]], "In": [[7.148, 3.779, 9.655], [6.111, 10.162, 6.662], [1.237, 10.098, 4.822], [6.191, 2.702, 3.754], [4.336, 3.722, 0.903], [0.508, 9.135, 10.027], [1.636, 6.154, 0.014], [6.741, 8.548, 0.985], [10.465, 8.273, 2.068], [3.643, 9.245, 9.131], [3.063, 1.175, 2.019], [9.072, 0.597, 4.657], [9.107, 9.26, 7.143], [10.017, 4.66, 1.84], [1.782, 3.461, 7.514], [4.807, 6.911, 3.959]], "Mg": [[5.228, 6.313, 10.537], [4.85, 10.034, 3.795], [7.822, 4.851, 4.96], [7.873, 2.316, 7.019], [2.063, 1.272, 10.051], [10.34, 3.605, 9.295], [0.748, 0.407, 7.646]], "O": [[3.738, 2.319, 7.454], [5.195, 0.566, 5.292], [4.546, 8.275, 10.797], [5.295, 5.829, 5.927], [6.457, 1.661, 10.29], [7.708, 0.364, 7.623], [4.461, 7.839, 7.78], [5.802, 8.577, 4.826], [5.791, 6.796, 1.746], [3.084, 5.96, 3.13], [0.864, 6.819, 6.233], [8.42, 8.641, 2.505], [7.098, 6.355, 3.864], [1.355, 2.164, 5.827], [3.333, 10.502, 0.671], [1.322, 1.56, 0.909], [3.524, 5.371, 10.832], [6.069, 2.73, 8.096], [0.85, 8.479, 3.722], [3.074, 7.441, 5.275], [10.743, 0.31, 3.503], [5.095, 4.471, 3.075], [10.593, 10.051, 0.939], [9.255, 7.737, 5.562], [5.198, 1.91, 1.978], [10.496, 2.912, 2.858], [3.805, 2.236, 10.185], [7.555, 10.215, 10.84], [3.811, 8.607, 2.899], [5.711, 5.245, 8.635], [9.274, 2.384, 5.63], [7.752, 4.072, 2.944], [0.29, 4.58, 0.045], [6.987, 7.334, 10.071], [10.852, 4.525, 7.586], [2.957, 0.328, 3.886], [9.822, 5.032, 4.954], [8.48, 5.985, 1.243], [2.79, 3.243, 2.311], [1.991, 7.53, 8.976], [1.671, 4.543, 4.596], [3.167, 4.962, 7.372], [0.273, 6.256, 2.577], [6.245, 4.553, 0.526], [1.906, 10.388, 9.148], [7.102, 8.546, 7.485], [9.675, 7.463, 8.317], [5.911, 10.088, 2.123], [10.452, 7.46, 0.052], [9.993, 10.344, 8.88], [1.873, 8.111, 0.819], [0.868, 2.125, 8.774], [8.857, 1.577, 0.614], [7.647, 1.25, 3.174], [6.65, 3.345, 5.695], [2.408, 10.581, 6.498], [8.748, 2.471, 8.833], [7.895, 5.65, 6.836], [4.925, 10.813, 8.461], [7.859, 9.996, 5.295], [3.995, 3.171, 4.983], [8.825, 4.886, 9.486], [10.502, 10.496, 6.165]], "Sn": [[6.286, 6.774, 7.458], [10.48, 1.073, 1.696], [2.71, 6.916, 7.167], [4.985, 4.023, 6.819], [1.441, 6.632, 4.225], [7.759, 8.214, 4.333], [6.878, 0.801, 1.35], [9.883, 6.108, 6.754], [8.427, 0.618, 9.535], [10.854, 3.33, 4.82], [3.337, 1.296, 5.688], [8.85, 6.708, 10.064]]}}, "run_times": ["r²SCAN response to a field in our DFT code, 4 runs (100 to 103 atoms): 27 to 33 s each on one H100."]}